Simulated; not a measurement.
{"formula": "Sr3MgPd8", "space_group": "R3m", "property": "orbital make-up of the electronic states", "method": {"name": "r²SCAN, with Löwdin's projections of the states", "program": "our DFT code", "known_error": "In our tests on 61 crystals, our DFT code and VASP agreed within 0.05 eV on a centre and 1 point on a share nine times in ten, but another choice of orbitals often changes a share by 10 to 60% of itself, and typically moves a centre by 0.1 eV, or by 0.3 for an early metal's d and 0.7 for a metal's p."}, "notes": ["Our DFT code projects the states on free atoms' orbitals, made orthogonal by Löwdin's method, and our own script averages over energy, so counts and shares are approximate.", "A shell's centre is the mean energy of the middle 80% of its filled states, over all its element's atoms, and its marks are the means around their 10% and 90% points. Its count includes its share of the bonds, so a formally empty shell has one too.", "Energies are from the Fermi level, and states are counted down to −12 eV. A shell may have gaps between its marks, so its centre is a mean and needn't be a level. Weight in a distant band can pull a mark far out, and the centre too.", "Densities of states are of both spins, and are converged to about 5%, except beside narrow peaks and in dips. Those at the Fermi level are averaged over about 0.1 eV, so beside a steep edge they take in its tail.", "The rest of the states lies in shells that aren't named, such as most elements' outer s, or in no orbital, as between the atoms. Most metals' empty p shells aren't projected on, so their neighbours' counts and shares take in part of that weight.", "The empty d shell of Sr is projected on for the shares, and not for the counts.", "The d shell of Sr is wide enough to take in part of the neighbours' states, so its weight at the Fermi level can be too high."], "structure": {"cell": {"a": 5.485, "c": 26.847}, "sites": [["Sr", "3a", 0, 0, 0], ["Sr", "3a", 0, 0, 0.1269], ["Sr", "3a", 0, 0, 0.5068], ["Mg", "3a", 0, 0, 0.6309], ["Pd", "3a", 0, 0, 0.3144], ["Pd", "3a", 0, 0, 0.815], ["Pd", "9b", 0.166, 0.834, 0.9003], ["Pd", "9b", 0.1682, 0.8318, 0.396]], "relaxed_in": "r²SCAN", "starting_structure": "a calculated one from the Alexandria database"}, "values": {"filled_shells": {"Pd 4d": {"electrons_per_atom": 9.5, "centre_eV": -2.6, "lower_mark_eV": -4.1, "upper_mark_eV": -1.1}}, "states_at_the_fermi_level_per_eV_per_atom": 0.59, "mean_states_per_eV_per_atom_in_ranges_from_the_fermi_level": {"−1.5 to 0 eV": 0.83, "−0.3 to 0 eV": 0.57, "0 to 0.3 eV": 0.44, "0 to 1.5 eV": 0.35}, "shares_at_the_fermi_level_percent": {"Pd 4d": 66, "Sr 4d": 13, "the rest": 21}, "states_at_the_fermi_level_per_eV_per_atom_of_its_element": {"Sr 4d": 0.3, "Pd 4d": 0.58}}, "ground_state": {"method": "r²SCAN", "program": "our DFT code", "energy_above_hull_meV_per_atom": 59, "magnetic_order": "none"}, "notes_on_the_results": {"notes": ["Within 1.5 eV of the Fermi level the density of states, per eV and atom and averaged over about 0.1 eV, is highest (2.91) at the lower end of that range. Within 1.5 eV of the Fermi level it is lowest (0.25) at +0.45 eV."]}, "run_times": {"this_property": ["Our DFT code, r²SCAN single point with density of states, 2 runs (12 atoms, 8×8×8 k-mesh, 14×14×14 k-mesh for the density of states): 69 to 94 s each on 16 vCPUs (AMD EPYC).", "Of these, the runs added for the analysis of the shells (methods run: r²SCAN) used 18 vCPU-minutes.", "Of these, the runs added for the analysis of the Fermi level (methods run: r²SCAN) used 25 vCPU-minutes.", "A calculation may also rest on runs that weren't added for it."]}}